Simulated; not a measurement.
{"formula": "CaTe", "space_group": "Fm-3m", "property": "an insulator's gap by GW with its levels iterated, and r²SCAN's screening held", "method": {"name": "evGW₀, starting from the crystal as relaxed in r²SCAN+rVV10", "program": "VASP 6.6.1; our DFT code", "as_run": ["evGW₀, by VASP on top of our DFT code's G₀W₀, on the structure that r²SCAN+rVV10 relaxed in our DFT code, without spin–orbit coupling or phonons. The levels in G are iterated, while the orbitals and the screening stay r²SCAN's."], "by_quantity": ["band gap, least direct gap: evGW₀"], "in_general": "The quasiparticle levels are put back into the Green's function until they reproduce themselves, while the orbitals and the screening stay r²SCAN's. That suits s and p semiconductors, and fails where r²SCAN's bands are poor. Spin–orbit coupling and phonons are left out. On nine simple solids it missed measured gaps, with phonons' effect removed, by 0.1 eV on average and 0.4 at worst. Our DFT code calculates the first step and VASP the further cycles. Our own scripts extrapolate the first step in plane waves and k-points, add the cycles' change, and interpolate onto denser bands."}, "notes": ["evGW₀, by VASP on top of our DFT code's G₀W₀, on the structure that r²SCAN+rVV10 relaxed in our DFT code, without spin–orbit coupling or phonons. The levels in G are iterated, while the orbitals and the screening stay r²SCAN's.", "Convergence: the first step is our DFT code's, extrapolated in its k-mesh and basis. What the cycles add to it is VASP's, on 27 k-points with the screening cut off at 100 eV. The numerical error is about ±0.09 eV, its largest part from the first step's extrapolations.", "Spin–orbit coupling on Te can narrow the gap by tenths of an eV or more where its p or d states form a band edge, above all a degenerate one."], "values": {"band_gap_by_evGW₀_in_eV": 3.45, "least_direct_gap_by_evGW₀_in_eV": 4.65}, "structure": {"cell": {"a": 6.348}, "sites": [["Ca", "4a", 0, 0, 0], ["Te", "4b", 0.5, 0.5, 0.5]], "relaxed_in": "r²SCAN+rVV10", "starting_structure": "a measured one from the Crystallography Open Database"}, "notes_on_the_results": {"notes": ["Band gap by evGW₀: 3.45 eV, indirect, from Γ to X. The least direct gap is 4.65 eV, at X.", "Between the two edge states r²SCAN gives a gap of 1.92 eV, one step of GW from it gives 3.19 and evGW₀ gives 3.45.", "One step keeps only the share Z of the correction, 0.79 at the top and 0.80 at the bottom, and iterating the levels restores part of the rest."], "on_the_method": {"caveats": ["The numerical error is about ±0.09 eV, its largest part from the first step's extrapolations."], "uncertainty_of_the_calculation": {"band gap": "0.09 eV"}}}, "run_times": {"this_calculation": ["Our DFT code, G₀W₀@r²SCAN quasiparticle energies with their ground state, 6 runs (2 atoms): from 4 s (2×2×2 k-mesh, 158 bands, 100 eV screening cutoff) to 3.7 min (2×2×2 k-mesh, 2,147 bands, 600 eV screening cutoff) on 4 vCPUs (AMD EPYC), summing to 5.9 min.", "Our DFT code, r²SCAN+rVV10 single point with band energies, 2 runs (2 atoms, 5×5×5 k-mesh): 2 s (bands at 9 k-points) and 5 s (bands at 3 k-points) on 4 vCPUs (AMD EPYC)."]}}